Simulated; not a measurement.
{"formula": "Cs2Sr2PuO6", "space_group": "C2/m", "property": "magnetic ground state among collinear orders", "method": {"name": "r²SCAN+U (U = 1 eV on Pu)", "program": "dft", "known_error": "Our tests don't give its error for the magnetic order of a compound of Np or Pu, and it can choose the wrong order, or give one to a crystal that really has none."}, "notes": ["The moments are spins alone, and a site's is that within a sphere whose radius is about 0.4 of its atom's shortest bond.", "A label such as O1 counts that element's sites, in the structure's order.", "The values with spin–orbit coupling rest on a further run, with no atom moved and the spins started along c. All the others leave it out. A small change in an actinide's spin doesn't show that the coupling matters little.", "The moments on plutonium are the spins alone, without the orbital moment, which opposes the spin and is usually as large or larger. The real moments on plutonium, and their order, may be quite different, or they may vanish."], "caution": "Some of these results are doubtful; see the notes after them.", "values": {"magnetic_order": "ferromagnetic", "kind_of_order_is_decided_in_this_method": false, "net_moment_μB_per_formula_unit": 2.0, "magnetisation_T": 0.099, "site_moments_μB": {"Pu": 2.19, "O1": -0.08, "O2": -0.1}, "with_spin_orbit": {"sizes_of_spin_moments_μB": {"Pu": 1.99}, "net_spin_moment_μB_per_formula_unit": 1.88}, "without_it_on_the_same_k_points": {"sizes_of_spin_moments_μB": {"Pu": 2.19}, "net_spin_moment_μB_per_formula_unit": 2.0}, "list_of_orders": [{"order": "parallel spins", "energy_meV_per_magnetic_atom": 0}, {"order": "spins opposed in none of the Pu–Pu pairs at 6.23 Å and all at 7.22 Å", "energy_meV_per_magnetic_atom": 0.2}, {"order": "spins opposed in all of the Pu–Pu pairs at 6.23 Å and all at 7.22 Å", "energy_meV_per_magnetic_atom": 0.5}, {"order": "spins opposed in all of the Pu–Pu pairs at 6.23 Å and none at 7.22 Å", "energy_meV_per_magnetic_atom": 0.6}]}, "structure": {"cell": {"a": 6.344, "b": 10.733, "c": 7.215, "beta": 106.95}, "sites": [["Cs", "4g", 0, 0.1702, 0], ["Sr", "4h", 0, 0.3367, 0.5], ["Pu", "2c", 0, 0, 0.5], ["O", "4i", 0.2206, 0, 0.3332], ["O", "8j", 0.1907, 0.1437, 0.6598]], "relaxed_in": "r²SCAN+U (U = 1 eV on Pu)", "starting_structure": "a calculated one from the Alexandria database"}, "ground_state": {"method": "r²SCAN+U", "program": "dft", "energy_above_hull_meV_per_atom": 32}, "notes_on_the_results": {"notes": ["By their coarse meshes of k-points, the list's energies can be several meV off.", "The lowest orders that were compared lie within 1 meV per magnetic atom of each other, so in this method the crystal would order only below about 10 K, if at all, unless other pairs of spins couple more strongly.", "The magnetic order is undecided, since the lowest states are too close to rank with confidence. One of them has opposed spins and no net moment, and the values are for another.", "This is the lowest state found from seven collinear starts. The list's distances and energies, per Pu, are from rougher runs with fewer k-points, on the structure relaxed from parallel spins. With the full k-points, and relaxed only where that promised a gain, the best other state lies 0.2 meV per Pu higher. In the rougher runs, an opposed order at +0.6 meV per Pu has a gap in r²SCAN+U that is 0.09 eV wider than parallel spins'. The list leaves out further states, from +0.9 up.", "The electrons with a U may settle in several states, and this is the lowest that a search found in this cell. The orbitals with a U have less symmetry than the starting structure, and the atoms were free to follow. A run that starts from free atoms' orbitals, with high parallel spins, ends instead in another insulating state. That lies 3 meV per atom above the lowest state that a search of the orbitals finds, with both on a starting guess that a learned potential had relaxed and DFT hadn't."]}}